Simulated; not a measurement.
{"formula": "Ni3O4", "space_group": "C2/m", "property": "band gap", "method": {"name": "HSE06, without phonons or spin–orbit coupling", "program": "dft", "known_error": "In our tests on 44 magnetic insulators of 3d metals, HSE06 missed the measured gap, mostly an edge of absorption, by 0.7 eV on average, and was usually too wide."}, "notes": ["The least direct gap is taken within one spin.", "HSE06's band edges were sought on its k-mesh, at points where the ground state's bands lie at or near their edges, and where its own levels pointed to a narrower gap. So a place that symmetry doesn't fix is usually taken from those bands, and is only rough.", "HSE06 can hold up moments and open a false gap in a compound that is really a metal, as many with one d electron or a mixed valence are.", "Coordinates of k are in the reciprocal axes of the conventional cell.", "The remaining notes are on the crystal's structure and ground state.", "r²SCAN+U can choose the wrong magnetic order, or give one to a crystal that really has none."], "caution": "The crystal's structure or ground state is in some doubt; see the notes after the results.", "values": {"band_gap_eV": 1.48, "gap_type": "indirect", "valence_top_at": "zone-boundary point k = (1, 0, 0)", "conduction_bottom_at": "near k = (1, 0.29, 0)", "least_direct_gap_eV": 1.76, "least_direct_gap_at": "near k = (1, 0.3, −0.5)", "sizes_of_the_largest_moments_within_atomic_spheres_μB": {"Ni": 1.69}}, "structure": {"cell": {"a": 19.115, "b": 2.834, "c": 5.093, "beta": 93.17}, "sites": [["Ni", "2a", 0, 0, 0], ["Ni", "2d", 0, 0.5, 0.5], ["Ni", "4i", 0.1258, 0, 0.3745], ["Ni", "4i", 0.2429, 0, 0.7501], ["O", "4i", 0.0518, 0, 0.6536], ["O", "4i", 0.2002, 0, 0.1116], ["O", "4i", 0.3092, 0, 0.4337], ["O", "4i", 0.4422, 0, 0.7836]], "relaxed_in": "r²SCAN+U (U = 2.4 eV on Ni)", "starting_structure": "a calculated one from the Materials Project"}, "ground_state": {"method": "r²SCAN+U", "program": "dft", "energy_above_hull_meV_per_atom": 57, "band_gap_eV": 0.0, "magnetic_order": "ferrimagnetic", "kind_of_order_is_decided_in_this_method": false}, "notes_on_the_results": {"notes": ["Both edges belong to the majority spin.", "The structure was relaxed as a metal's, since r²SCAN+U leaves it no gap.", "The remaining notes are on the crystal's structure and ground state.", "Another structure of this formula, one built by analogy with a form of Mn₃O₄, in space group Fd-3m, lies 7 meV per atom below the crystal.", "The magnetic order is undecided, since the lowest states are too close to rank with confidence.", "The crystal comes out as a metal with its U, which suits insulators: a U favours moments, and an order of charges or orbitals that would open a gap can be missed."]}, "run_times": {"this_property": ["HSE06 single point with band energies, 2 runs (14 atoms, 120 k-points, bands at 7 k-points, spin-polarised): 49 to 55 s each on 16 vCPUs (AMD EPYC)."]}}